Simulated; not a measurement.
{"formula": "ZnSc2O4", "space_group": "Fd-3m", "property": "point defect", "of": {"defect": "interstitial H"}, "method": {"name": "HSE06 supercell at one k-point, with the atoms held where r²SCAN left them after a search in PBEsol, and corrected for its size", "program": "VASP 6.6.1, with our DFT code for the band gap and the permittivities, and pydefect 0.10.1 for the correction", "known_error": "Hydrogen's levels were 0.09 eV from measured ones on average in eight semiconductors, though in wide gaps it came out deep where a shallow state is also seen."}, "notes": ["Charges from +1 to −1 were calculated, in a supercell of 84 atoms whose images lie 10.7 Å apart. There, at one mean-value k-point, away from Γ, VASP relaxed ten defect structures with PBEsol, and then, with r²SCAN, the best at each charge that the defect held. A relaxation stops, often at its first step in the second functional, once it is predicted to gain under 4 meV more in the first or 8 meV in the second, and that gain is counted. One that runs out of steps may have up to 50 meV left. The size correction (after Kumagai and Oba) uses a static permittivity of 15.5.", "Only its likeliest places were calculated, so a lower one may have been missed. Only the nearest neighbours are listed, so longer bonds may be left out.", "The remaining notes are on the crystal's structure and ground state.", "The gap in r²SCAN is typically 20 to 30% too narrow, by our tests."], "caution": "Some of these results are doubtful; see the notes after them.", "structure": {"origin_choice": 2, "cell": {"a": 8.727}, "sites": [["Zn", "8a", 0.125, 0.125, 0.125], ["Sc", "16d", 0.5, 0.5, 0.5], ["O", "32e", 0.2587, 0.2587, 0.2587]], "relaxed_in": "r²SCAN", "starting_structure": "a calculated one from the Open Quantum Materials Database"}, "values": {"host_band_gap_eV": 4.88, "stable_charges": [1, -1], "transition_levels": [{"charges": "+1/-1", "above_valence_band_eV": 4.17, "below_conduction_band_eV": 0.71}]}, "ground_state": {"method": "r²SCAN", "program": "our DFT code", "energy_above_hull_meV_per_atom": 41, "magnetic_order": "none"}, "notes_on_the_results": {"notes": ["VASP then ran HSE06 on three of the defect's structures and on the perfect cell, with the atoms held. Those are the states that were stable in r²SCAN or might become so, and the hybrid hasn't tested any other charge. The valence-band top is the perfect cell's highest level, moved by r²SCAN's step from its k-point to the true top, and the gap of 4.9 eV is HSE06's by our DFT code.", "As the Fermi level rises through the gap, the defect's charge goes from +1 to −1. (+1/−1) lies 4.17 eV above the valence-band top and 0.71 eV below the conduction-band bottom. It takes more than one electron at once (negative U), and there the charge 0 lies 0.69 eV higher by a hydrogen-like estimate.", "Counting from the valence-band top, the study from r²SCAN's energies, in the same gap, has (+1/−1) at 4.02 eV.", "At a charge of +1, it has 1 O at 0.97 Å, and one Zn atom has moved 0.9 Å away from it. At a charge of −1, it has 2 Zn at 1.69 Å.", "HSE06 often makes so wide a gap too narrow, by a few tenths of an eV or, in the widest, by over 2 eV, so levels may lie further from one edge or both than is given, and one just inside the true gap may be missed."]}, "run_times": {"this_property": ["Our DFT code, r²SCAN single point (14 atoms, 4×4×4 k-mesh): 3 s on 4 vCPUs (AMD EPYC 9R45).", "Our DFT code, HSE06 single point (14 atoms, 3×3×3 k-mesh): 9 s on 16 vCPUs (AMD EPYC).", "Our DFT code, r²SCAN single point with band energies (14 atoms, 5×5×5 k-mesh, bands at 4 k-points): 6 s on 4 vCPUs (Intel Xeon Platinum 8375C).", "Our DFT code, r²SCAN DFPT Γ-point phonons, permittivity and Born charges with their ground state (14 atoms, 4×4×4 k-mesh, further k-points of its own for the field's response): 87 s on 4 vCPUs (Intel Xeon Platinum 8375C).", "pydefect, finite-size charge corrections, 15 runs: 2 to 3 s each on 4 vCPUs (AMD EPYC), summing to 40 s.", "Its runs, timed or not, include those on the perfect crystal, and the semilocal search for the defect's structures."]}}